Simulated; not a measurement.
{"material": "amorphous Ta₀.₇Sc₀.₃O₂.₂ on GaN", "family": "amorphous insulators on GaN and silicon carbide", "design": {"channel": "GaN", "host": "Ta", "guest": "Sc", "share": 0.3, "nitrogen": 0}, "what": "one periodic stack of amorphous Ta₀.₇Sc₀.₃O₂.₂ and GaN(0001), with two interfaces", "formula": "Ga120Sc10Ta24H18N120O84", "method": "Quenched from the melt with the learned potential PET-MAD, and partly relaxed in r²SCAN with the channel's inner planes held. The barriers use this stack's line-up, HSE06 edges for the channel, and dielectric-dependent PBE0 edges for the vibrating glass. The channel is two mirrored halves, whose backs are capped with hydrogen and face each other across a gap.", "check_against_measurements": {"summary": "Barriers for holes were compared with 18 photoemission values from three groups, mostly of simple oxides on GaN. A change of insulator within one group's values was 0.63 eV off, against 1.03 eV for predicting no change, but among the metal oxides alone it was hardly better than predicting no change. Barriers for electrons failed the same check (1.6 eV off, no better than no change), and oxynitrides, the interface's own dipole and the other properties are unchecked.", "properties": {"barrier for holes": {"bar": "missed, with an error in a change of 0.63 eV, where 0.5 was allowed and predicting no change gives 1.03", "least_change_taken_as_resolved": "0.65 eV"}}, "failed": {"barrier for electrons": "an error in a change of 1.63 eV, against a bar of 0.50 and 1.60 for predicting no change"}}, "known_limit": "Against 12 measured cases on GaN and SiC, ten of this method's conduction edges were within about 0.8 eV, as often high as low. MgO's was about 3 eV too low, and that of an oxide of Al and Ti 1.5 eV too high. So a change in the barrier for electrons between insulators was no better than predicting none.", "caveats": ["By our own rule, a cell is partly crystallised if its cations' strongest Bragg peak is over half a perfect crystal's. Glassy ones have 0.15 to 0.4 of it, and some lie between.", "The hybrid's gaps of these glasses can miss those of real films by about 2 eV either way. Silica's is 9.9 eV against a measured 8.9 (Afanas'ev and Stesmans, 2000), and MgO's barriers on GaN are 2.3 eV for holes and 0.1 for electrons, against a measured 1.2 and 2.8 (Supardan and colleagues, 2019)."], "against_photoemission": "This very pair wasn't compared. In the check's Ta₂O₅ on GaN, the insulator's conduction edge over the channel's valence edge is 0.78 eV above one group's measured value, and the barrier for holes is 0.44 eV above one group's measured value. This design may miss by another amount.", "quench_ps": 13.8, "partly_crystallised": false, "strongest_bragg_peak_of_the_cations": 0.361, "barriers_ev": {"electrons": 1.512, "holes": 1.162}, "r2scan_gap_at_one_k_point_ev": 2.425, "largest_force_left_ev_angstrom": 0.091, "structure_from_learned_potential": {"lattice_angstrom": [[9.567, 5.524, 0.0], [-9.567, 5.524, 0.0], [0.0, 0.0, 46.725]], "sites_fractional": [["Ga", 0.9984, 0.501, 0.5978], ["Ga", 0.1655, 0.8328, 0.5997], ["Ga", 0.9986, 0.0046, 0.6003], ["Ga", 0.1668, 0.3367, 0.6018], ["Ga", 0.3337, 0.667, 0.6003], ["Ga", 0.3273, 0.165, 0.6008], ["Ga", 0.4964, 0.5004, 0.6011], ["Ga", 0.6675, 0.8402, 0.6001], ["Ga", 0.4999, 0.0043, 0.6037], ["Ga", 0.6665, 0.3382, 0.5986], ["Ga", 0.8305, 0.6692, 0.6005], ["Ga", 0.8354, 0.1725, 0.5974], ["N", 0.1683, 0.6676, 0.5862], ["N", 0.3326, 0.001, 0.588], ["N", 0.1653, 0.1699, 0.587], ["N", 0.3322, 0.5003, 0.5865], ["N", 0.4985, 0.8377, 0.588], ["N", 0.495, 0.3327, 0.587], ["N", 0.6636, 0.669, 0.588], ["N", 0.8344, 0.0038, 0.5854], ["N", 0.6641, 0.1679, 0.5868], ["N", 0.8321, 0.5049, 0.5854], ["N", 0.9986, 0.8371, 0.5872], ["N", 0.0044, 0.3378, 0.5857], ["Ga", 0.1675, 0.6669, 0.5446], ["Ga", 0.334, 0.0004, 0.5455], ["Ga", 0.1666, 0.1674, 0.5451], ["Ga", 0.3329, 0.4996, 0.545], ["Ga", 0.4997, 0.8344, 0.5456], ["Ga", 0.4988, 0.3332, 0.5451], ["Ga", 0.6661, 0.6667, 0.5454], ["Ga", 0.8339, 0.0002, 0.5443], ["Ga", 0.6654, 0.166, 0.5449], ["Ga", 0.8331, 0.5008, 0.5442], ["Ga", 0.9997, 0.834, 0.5451], ["Ga", 0.0016, 0.334, 0.5443], ["N", 0.0, 0.5, 0.5312], ["N", 0.1667, 0.8333, 0.5312], ["N", 0.0, 0.0, 0.5312], ["N", 0.1667, 0.3333, 0.5312], ["N", 0.3333, 0.6667, 0.5312], ["N", 0.3333, 0.1667, 0.5312], ["N", 0.5, 0.5, 0.5312], ["N", 0.6667, 0.8333, 0.5312], ["N", 0.5, 0.0, 0.5312], ["N", 0.6667, 0.3333, 0.5312], ["N", 0.8333, 0.6667, 0.5312], ["N", 0.8333, 0.1667, 0.5312], ["Ga", 0.0, 0.5, 0.4893], ["Ga", 0.1667, 0.8333, 0.4893], ["Ga", 0.0, 0.0, 0.4893], ["Ga", 0.1667, 0.3333, 0.4893], ["Ga", 0.3333, 0.6667, 0.4893], ["Ga", 0.3333, 0.1667, 0.4893], ["Ga", 0.5, 0.5, 0.4893], ["Ga", 0.6667, 0.8333, 0.4893], ["Ga", 0.5, 0.0, 0.4893], ["Ga", 0.6667, 0.3333, 0.4893], ["Ga", 0.8333, 0.6667, 0.4893], ["Ga", 0.8333, 0.1667, 0.4893], ["N", 0.1667, 0.6667, 0.4756], ["N", 0.3333, 1.0, 0.4756], ["N", 0.1667, 0.1667, 0.4756], ["N", 0.3333, 0.5, 0.4756], ["N", 0.5, 0.8333, 0.4756], ["N", 0.5, 0.3333, 0.4756], ["N", 0.6667, 0.6667, 0.4756], ["N", 0.8333, 1.0, 0.4756], ["N", 0.6667, 0.1667, 0.4756], ["N", 0.8333, 0.5, 0.4756], ["N", 0.0, 0.8333, 0.4756], ["N", 1.0, 0.3333, 0.4756], ["Ga", 0.1667, 0.6667, 0.4337], ["Ga", 0.3333, 1.0, 0.4337], ["Ga", 0.1667, 0.1667, 0.4337], ["Ga", 0.3333, 0.5, 0.4337], ["Ga", 0.5, 0.8333, 0.4337], ["Ga", 0.5, 0.3333, 0.4337], ["Ga", 0.6667, 0.6667, 0.4337], ["Ga", 0.8333, 1.0, 0.4337], ["Ga", 0.6667, 0.1667, 0.4337], ["Ga", 0.8333, 0.5, 0.4337], ["Ga", 0.0, 0.8333, 0.4337], ["Ga", 1.0, 0.3333, 0.4337], ["N", 0.0, 0.5, 0.42], ["N", 0.1667, 0.8333, 0.42], ["N", 0.0, 0.0, 0.42], ["N", 0.1667, 0.3333, 0.42], ["N", 0.3333, 0.6667, 0.42], ["N", 0.3333, 0.1667, 0.42], ["N", 0.5, 0.5, 0.42], ["N", 0.6667, 0.8333, 0.42], ["N", 0.5, 0.0, 0.42], ["N", 0.6667, 0.3333, 0.42], ["N", 0.8333, 0.6667, 0.42], ["N", 0.8333, 0.1667, 0.42], ["Ga", 0.0, 0.5, 0.3781], ["Ga", 0.1667, 0.8333, 0.3781], ["Ga", 0.0, 0.0, 0.3781], ["Ga", 0.1667, 0.3333, 0.3781], ["Ga", 0.3333, 0.6667, 0.3781], ["Ga", 0.3333, 0.1667, 0.3781], ["Ga", 0.5, 0.5, 0.3781], ["Ga", 0.6667, 0.8333, 0.3781], ["Ga", 0.5, 0.0, 0.3781], ["Ga", 0.6667, 0.3333, 0.3781], ["Ga", 0.8333, 0.6667, 0.3781], ["Ga", 0.8333, 0.1667, 0.3781], ["N", 0.1667, 0.6667, 0.3644], ["N", 0.3333, 1.0, 0.3644], ["N", 0.1667, 0.1667, 0.3644], ["N", 0.3333, 0.5, 0.3644], ["N", 0.5, 0.8333, 0.3644], ["N", 0.5, 0.3333, 0.3644], ["N", 0.6667, 0.6667, 0.3644], ["N", 0.8333, 1.0, 0.3644], ["N", 0.6667, 0.1667, 0.3644], ["N", 0.8333, 0.5, 0.3644], ["N", 0.0, 0.8333, 0.3644], ["N", 1.0, 0.3333, 0.3644], ["H", 0.3333, 1.0, 0.3426], ["H", 0.1667, 0.1667, 0.3426], ["H", 0.3333, 0.5, 0.3426], ["H", 0.5, 0.8333, 0.3426], ["H", 0.6667, 0.6667, 0.3426], ["H", 0.6667, 0.1667, 0.3426], ["H", 0.8333, 0.5, 0.3426], ["H", 0.0, 0.8333, 0.3426], ["H", 1.0, 0.3333, 0.3426], ["Ga", 0.0048, 0.5007, 0.0011], ["Ga", 0.1644, 0.8304, 0.9993], ["Ga", 0.9995, 0.9953, 0.0003], ["Ga", 0.1618, 0.3272, 0.0011], ["Ga", 0.3347, 0.6697, 0.9986], ["Ga", 0.3332, 0.169, 0.9997], ["Ga", 0.5003, 0.4994, 0.0008], ["Ga", 0.6649, 0.8312, 0.001], ["Ga", 0.5025, 0.0014, 0.9999], ["Ga", 0.6619, 0.3335, 0.9996], ["Ga", 0.8315, 0.6662, 0.0017], ["Ga", 0.8314, 0.168, 0.0017], ["N", 0.1699, 0.6683, 0.0141], ["N", 0.3333, 1.0, 0.012], ["N", 0.1652, 0.1628, 0.0145], ["N", 0.3308, 0.4995, 0.0121], ["N", 0.5, 0.8342, 0.014], ["N", 0.4976, 0.3332, 0.0148], ["N", 0.6648, 0.6659, 0.015], ["N", 0.8326, 0.9994, 0.013], ["N", 0.6644, 0.1683, 0.0143], ["N", 0.8337, 0.4982, 0.0127], ["N", 0.9994, 0.8301, 0.0148], ["N", 0.9988, 0.3321, 0.0154], ["Ga", 0.1677, 0.6673, 0.0555], ["Ga", 0.3332, 0.0, 0.0548], ["Ga", 0.1667, 0.166, 0.0557], ["Ga", 0.333, 0.5004, 0.0549], ["Ga", 0.4997, 0.8333, 0.0555], ["Ga", 0.4997, 0.3332, 0.0558], ["Ga", 0.6664, 0.6666, 0.0561], ["Ga", 0.8336, 0.9999, 0.0553], ["Ga", 0.6661, 0.167, 0.0557], ["Ga", 0.8333, 0.4994, 0.0552], ["Ga", 0.0005, 0.8331, 0.0559], ["Ga", 0.0001, 0.3333, 0.0562], ["N", 0.0, 0.5, 0.0693], ["N", 0.1667, 0.8333, 0.0693], ["N", 0.0, 0.0, 0.0693], ["N", 0.1667, 0.3333, 0.0693], ["N", 0.3333, 0.6667, 0.0693], ["N", 0.3333, 0.1667, 0.0693], ["N", 0.5, 0.5, 0.0693], ["N", 0.6667, 0.8333, 0.0693], ["N", 0.5, 0.0, 0.0693], ["N", 0.6667, 0.3333, 0.0693], ["N", 0.8333, 0.6667, 0.0693], ["N", 0.8333, 0.1667, 0.0693], ["Ga", 0.0, 0.5, 0.1112], ["Ga", 0.1667, 0.8333, 0.1112], ["Ga", 0.0, 0.0, 0.1112], ["Ga", 0.1667, 0.3333, 0.1112], ["Ga", 0.3333, 0.6667, 0.1112], ["Ga", 0.3333, 0.1667, 0.1112], ["Ga", 0.5, 0.5, 0.1112], ["Ga", 0.6667, 0.8333, 0.1112], ["Ga", 0.5, 0.0, 0.1112], ["Ga", 0.6667, 0.3333, 0.1112], ["Ga", 0.8333, 0.6667, 0.1112], ["Ga", 0.8333, 0.1667, 0.1112], ["N", 0.1667, 0.6667, 0.1249], ["N", 0.3333, 1.0, 0.1249], ["N", 0.1667, 0.1667, 0.1249], ["N", 0.3333, 0.5, 0.1249], ["N", 0.5, 0.8333, 0.1249], ["N", 0.5, 0.3333, 0.1249], ["N", 0.6667, 0.6667, 0.1249], ["N", 0.8333, 1.0, 0.1249], ["N", 0.6667, 0.1667, 0.1249], ["N", 0.8333, 0.5, 0.1249], ["N", 0.0, 0.8333, 0.1249], ["N", 1.0, 0.3333, 0.1249], ["Ga", 0.1667, 0.6667, 0.1668], ["Ga", 0.3333, 1.0, 0.1668], ["Ga", 0.1667, 0.1667, 0.1668], ["Ga", 0.3333, 0.5, 0.1668], ["Ga", 0.5, 0.8333, 0.1668], ["Ga", 0.5, 0.3333, 0.1668], ["Ga", 0.6667, 0.6667, 0.1668], ["Ga", 0.8333, 1.0, 0.1668], ["Ga", 0.6667, 0.1667, 0.1668], ["Ga", 0.8333, 0.5, 0.1668], ["Ga", 0.0, 0.8333, 0.1668], ["Ga", 1.0, 0.3333, 0.1668], ["N", 0.0, 0.5, 0.1805], ["N", 0.1667, 0.8333, 0.1805], ["N", 0.0, 0.0, 0.1805], ["N", 0.1667, 0.3333, 0.1805], ["N", 0.3333, 0.6667, 0.1805], ["N", 0.3333, 0.1667, 0.1805], ["N", 0.5, 0.5, 0.1805], ["N", 0.6667, 0.8333, 0.1805], ["N", 0.5, 0.0, 0.1805], ["N", 0.6667, 0.3333, 0.1805], ["N", 0.8333, 0.6667, 0.1805], ["N", 0.8333, 0.1667, 0.1805], ["Ga", 0.0, 0.5, 0.2223], ["Ga", 0.1667, 0.8333, 0.2223], ["Ga", 0.0, 0.0, 0.2223], ["Ga", 0.1667, 0.3333, 0.2223], ["Ga", 0.3333, 0.6667, 0.2223], ["Ga", 0.3333, 0.1667, 0.2223], ["Ga", 0.5, 0.5, 0.2223], ["Ga", 0.6667, 0.8333, 0.2223], ["Ga", 0.5, 0.0, 0.2223], ["Ga", 0.6667, 0.3333, 0.2223], ["Ga", 0.8333, 0.6667, 0.2223], ["Ga", 0.8333, 0.1667, 0.2223], ["N", 0.1667, 0.6667, 0.236], ["N", 0.3333, 1.0, 0.236], ["N", 0.1667, 0.1667, 0.236], ["N", 0.3333, 0.5, 0.236], ["N", 0.5, 0.8333, 0.236], ["N", 0.5, 0.3333, 0.236], ["N", 0.6667, 0.6667, 0.236], ["N", 0.8333, 1.0, 0.236], ["N", 0.6667, 0.1667, 0.236], ["N", 0.8333, 0.5, 0.236], ["N", 0.0, 0.8333, 0.236], ["N", 1.0, 0.3333, 0.236], ["H", 0.3333, 1.0, 0.2579], ["H", 0.1667, 0.1667, 0.2579], ["H", 0.3333, 0.5, 0.2579], ["H", 0.5, 0.8333, 0.2579], ["H", 0.6667, 0.6667, 0.2579], ["H", 0.6667, 0.1667, 0.2579], ["H", 0.8333, 0.5, 0.2579], ["H", 0.0, 0.8333, 0.2579], ["H", 1.0, 0.3333, 0.2579], ["O", 0.0019, 0.0409, 0.6402], ["O", 0.1396, 0.7909, 0.6381], ["O", 0.5402, 0.9956, 0.7916], ["Ta", 0.1519, 0.8006, 0.8486], ["O", 0.4386, 0.7138, 0.8518], ["Ta", 0.9979, 0.811, 0.9345], ["O", 0.1062, 0.6705, 0.8207], ["O", 0.3638, 0.8338, 0.9128], ["Sc", 0.9593, 0.4599, 0.8832], ["O", 0.7737, 0.5571, 0.8089], ["O", 0.3321, 0.1986, 0.9606], ["O", 0.5274, 0.2268, 0.9119], ["Ta", 0.6693, 0.6734, 0.9369], ["O", 0.1072, 0.4709, 0.9121], ["Sc", 0.4887, 0.3165, 0.6602], ["O", 0.9025, 0.8799, 0.8053], ["Sc", 0.1791, 0.672, 0.9294], ["O", 0.7839, 0.8988, 0.6923], ["Ta", 0.4733, 0.8635, 0.823], ["O", 0.1192, 0.1622, 0.8063], ["Ta", 0.5102, 0.0353, 0.6836], ["O", 0.5725, 0.0518, 0.7284], ["O", 0.1843, 0.9958, 0.8389], ["O", 0.3325, 0.9672, 0.6962], ["O", 0.339, 0.5361, 0.9034], ["O", 0.117, 0.2807, 0.963], ["O", 0.9913, 0.8765, 0.747], ["Ta", 0.3344, 0.5058, 0.6648], ["O", 0.3694, 0.7093, 0.7978], ["O", 0.669, 0.0262, 0.9098], ["O", 0.1246, 0.4411, 0.8585], ["O", 0.6192, 0.2876, 0.7663], ["O", 0.7015, 0.8952, 0.6378], ["O", 0.7305, 0.1159, 0.6818], ["Ta", 0.6173, 0.4451, 0.7814], ["Ta", 0.8212, 0.7819, 0.7694], ["Ta", 0.9939, 0.3293, 0.9407], ["O", 0.3082, 0.293, 0.9128], ["O", 0.1387, 0.8, 0.9606], ["O", 0.6424, 0.9785, 0.8445], ["Sc", 0.1768, 0.8929, 0.725], ["O", 0.1197, 0.9647, 0.9132], ["O", 0.6627, 0.3515, 0.6376], ["O", 0.7475, 0.8588, 0.7436], ["O", 0.8498, 0.2488, 0.8662], ["O", 0.9084, 0.4829, 0.687], ["Ta", 0.7981, 0.6217, 0.8461], ["Ta", 0.0813, 0.5713, 0.7122], ["O", 0.5265, 0.506, 0.9616], ["Sc", 0.309, 0.301, 0.8259], ["O", 0.8436, 0.674, 0.6409], ["Ta", 0.0333, 0.0227, 0.8325], ["O", 0.4757, 0.4795, 0.6409], ["O", 0.8091, 0.4925, 0.8677], ["Sc", 0.6633, 0.1939, 0.9346], ["Sc", 0.1468, 0.1341, 0.9356], ["O", 0.5048, 0.6073, 0.6905], ["O", 0.169, 0.7095, 0.7389], ["Ta", 0.477, 0.3336, 0.933], ["O", 0.4721, 0.4468, 0.7602], ["O", 0.0521, 0.4968, 0.9631], ["Ta", 0.427, 0.5854, 0.7742], ["Ta", 0.9846, 0.6525, 0.6568], ["O", 0.6162, 0.6747, 0.7887], ["Ta", 0.827, 0.0406, 0.6609], ["O", 0.024, 0.3772, 0.7971], ["Ta", 0.5107, 0.0891, 0.7607], ["O", 0.9713, 0.4947, 0.6369], ["O", 0.0374, 0.2169, 0.911], ["O", 0.1424, 0.6914, 0.8785], ["O", 0.1571, 0.2064, 0.8596], ["O", 0.5789, 0.2357, 0.6856], ["O", 0.8549, 0.1983, 0.6365], ["O", 0.3253, 0.023, 0.7554], ["O", 0.9731, 0.413, 0.7366], ["O", 0.8286, 0.2002, 0.9628], ["Sc", 0.786, 0.3108, 0.6632], ["O", 0.476, 0.7142, 0.7429], ["O", 0.381, 0.4304, 0.8614], ["O", 0.2092, 0.5375, 0.6917], ["O", 0.3431, 0.6362, 0.6392], ["O", 0.8951, 0.0068, 0.8616], ["O", 0.9894, 0.1547, 0.7498], ["O", 0.9999, 0.1608, 0.6862], ["O", 0.6232, 0.3189, 0.961], ["O", 0.2404, 0.4637, 0.7532], ["O", 0.3567, 0.7112, 0.9594], ["O", 0.5372, 0.0073, 0.9602], ["O", 0.5759, 0.7513, 0.9103], ["O", 0.3546, 0.9069, 0.8404], ["Ta", 0.7722, 0.0669, 0.8735], ["Ta", 0.5925, 0.7762, 0.71], ["O", 0.6409, 0.8058, 0.9613], ["O", 0.5821, 0.5154, 0.9107], ["O", 0.1854, 0.3426, 0.6424], ["O", 0.7663, 0.6023, 0.7565], ["O", 0.6608, 0.6575, 0.8583], ["Ta", 0.0558, 0.3383, 0.7605], ["Sc", 0.949, 0.0071, 0.7215], ["Sc", 0.1764, 0.5285, 0.8196], ["O", 0.0121, 0.9722, 0.9618], ["O", 0.4972, 0.0193, 0.6431], ["O", 0.3068, 0.1623, 0.6415], ["O", 0.3187, 0.322, 0.6843], ["O", 0.8466, 0.3332, 0.9178], ["O", 0.8177, 0.6831, 0.9625], ["Ta", 0.5063, 0.855, 0.9347], ["O", 0.5117, 0.8569, 0.6902], ["O", 0.9907, 0.6509, 0.919], ["O", 0.3157, 0.4656, 0.807], ["O", 0.1255, 0.0281, 0.6982], ["Ta", 0.4862, 0.6138, 0.8769], ["Ta", 0.1943, 0.3572, 0.8856], ["Ta", 0.1587, 0.1582, 0.6688], ["O", 0.9666, 0.7868, 0.8534], ["O", 0.0623, 0.7291, 0.6941], ["O", 0.8279, 0.7809, 0.9145], ["O", 0.5018, 0.3535, 0.8125]]}, "structure_after_r2scan": {"lattice_angstrom": [[9.567, 5.524, 0.0], [-9.567, 5.524, 0.0], [0.0, 0.0, 46.725]], "sites_fractional": [["Ga", 0.9988, 0.5001, 0.5979], ["Ga", 0.1655, 0.8312, 0.5999], ["Ga", 0.9992, 0.004, 0.6002], ["Ga", 0.1676, 0.3358, 0.6018], ["Ga", 0.3346, 0.6657, 0.6002], ["Ga", 0.3282, 0.1641, 0.601], ["Ga", 0.4968, 0.4986, 0.601], ["Ga", 0.6681, 0.839, 0.5998], ["Ga", 0.5002, 0.0025, 0.6034], ["Ga", 0.6667, 0.3369, 0.5989], ["Ga", 0.8313, 0.6681, 0.6007], ["Ga", 0.8354, 0.1713, 0.5976], ["N", 0.1692, 0.6667, 0.5862], ["N", 0.3326, 0.9997, 0.588], ["N", 0.1662, 0.1693, 0.587], ["N", 0.3327, 0.4991, 0.5863], ["N", 0.499, 0.8365, 0.5877], ["N", 0.4956, 0.3313, 0.5869], ["N", 0.6644, 0.6679, 0.5879], ["N", 0.8353, 0.0036, 0.5853], ["N", 0.6644, 0.1671, 0.5867], ["N", 0.8323, 0.5038, 0.5854], ["N", 0.9991, 0.8363, 0.5873], ["N", 0.0047, 0.3367, 0.5858], ["Ga", 0.1676, 0.6668, 0.5447], ["Ga", 0.3339, 0.0003, 0.5457], ["Ga", 0.1668, 0.1675, 0.5452], ["Ga", 0.3329, 0.4994, 0.545], ["Ga", 0.4997, 0.8343, 0.5456], ["Ga", 0.4989, 0.333, 0.5452], ["Ga", 0.6662, 0.6665, 0.5454], ["Ga", 0.834, 0.0003, 0.5443], ["Ga", 0.6654, 0.166, 0.545], ["Ga", 0.833, 0.5007, 0.5443], ["Ga", 0.9997, 0.8339, 0.5452], ["Ga", 0.0017, 0.3339, 0.5445], ["N", 0.0, 0.5, 0.5312], ["N", 0.1667, 0.8333, 0.5312], ["N", 0.0, 0.0, 0.5312], ["N", 0.1667, 0.3333, 0.5312], ["N", 0.3333, 0.6667, 0.5312], ["N", 0.3333, 0.1667, 0.5312], ["N", 0.5, 0.5, 0.5312], ["N", 0.6667, 0.8333, 0.5312], ["N", 0.5, 0.0, 0.5312], ["N", 0.6667, 0.3333, 0.5312], ["N", 0.8333, 0.6667, 0.5312], ["N", 0.8333, 0.1667, 0.5312], ["Ga", 0.0, 0.5, 0.4893], ["Ga", 0.1667, 0.8333, 0.4893], ["Ga", 0.0, 0.0, 0.4893], ["Ga", 0.1667, 0.3333, 0.4893], ["Ga", 0.3333, 0.6667, 0.4893], ["Ga", 0.3333, 0.1667, 0.4893], ["Ga", 0.5, 0.5, 0.4893], ["Ga", 0.6667, 0.8333, 0.4893], ["Ga", 0.5, 0.0, 0.4893], ["Ga", 0.6667, 0.3333, 0.4893], ["Ga", 0.8333, 0.6667, 0.4893], ["Ga", 0.8333, 0.1667, 0.4893], ["N", 0.1667, 0.6667, 0.4756], ["N", 0.3333, 1.0, 0.4756], ["N", 0.1667, 0.1667, 0.4756], ["N", 0.3333, 0.5, 0.4756], ["N", 0.5, 0.8333, 0.4756], ["N", 0.5, 0.3333, 0.4756], ["N", 0.6667, 0.6667, 0.4756], ["N", 0.8333, 1.0, 0.4756], ["N", 0.6667, 0.1667, 0.4756], ["N", 0.8333, 0.5, 0.4756], ["N", 0.0, 0.8333, 0.4756], ["N", 1.0, 0.3333, 0.4756], ["Ga", 0.1667, 0.6667, 0.4337], ["Ga", 0.3333, 1.0, 0.4337], ["Ga", 0.1667, 0.1667, 0.4337], ["Ga", 0.3333, 0.5, 0.4337], ["Ga", 0.5, 0.8333, 0.4337], ["Ga", 0.5, 0.3333, 0.4337], ["Ga", 0.6667, 0.6667, 0.4337], ["Ga", 0.8333, 1.0, 0.4337], ["Ga", 0.6667, 0.1667, 0.4337], ["Ga", 0.8333, 0.5, 0.4337], ["Ga", 0.0, 0.8333, 0.4337], ["Ga", 1.0, 0.3333, 0.4337], ["N", 0.0, 0.5, 0.42], ["N", 0.1667, 0.8333, 0.42], ["N", 0.0, 0.0, 0.42], ["N", 0.1667, 0.3333, 0.42], ["N", 0.3333, 0.6667, 0.42], ["N", 0.3333, 0.1667, 0.42], ["N", 0.5, 0.5, 0.42], ["N", 0.6667, 0.8333, 0.42], ["N", 0.5, 0.0, 0.42], ["N", 0.6667, 0.3333, 0.42], ["N", 0.8333, 0.6667, 0.42], ["N", 0.8333, 0.1667, 0.42], ["Ga", 0.0, 0.5, 0.3781], ["Ga", 0.1667, 0.8333, 0.3781], ["Ga", 0.0, 0.0, 0.3781], ["Ga", 0.1667, 0.3333, 0.3781], ["Ga", 0.3333, 0.6667, 0.3781], ["Ga", 0.3333, 0.1667, 0.3781], ["Ga", 0.5, 0.5, 0.3781], ["Ga", 0.6667, 0.8333, 0.3781], ["Ga", 0.5, 0.0, 0.3781], ["Ga", 0.6667, 0.3333, 0.3781], ["Ga", 0.8333, 0.6667, 0.3781], ["Ga", 0.8333, 0.1667, 0.3781], ["N", 0.1667, 0.6667, 0.3644], ["N", 0.3333, 1.0, 0.3644], ["N", 0.1667, 0.1667, 0.3644], ["N", 0.3333, 0.5, 0.3644], ["N", 0.5, 0.8333, 0.3644], ["N", 0.5, 0.3333, 0.3644], ["N", 0.6667, 0.6667, 0.3644], ["N", 0.8333, 1.0, 0.3644], ["N", 0.6667, 0.1667, 0.3644], ["N", 0.8333, 0.5, 0.3644], ["N", 0.0, 0.8333, 0.3644], ["N", 1.0, 0.3333, 0.3644], ["H", 0.3333, 1.0, 0.3426], ["H", 0.1667, 0.1667, 0.3426], ["H", 0.3333, 0.5, 0.3426], ["H", 0.5, 0.8333, 0.3426], ["H", 0.6667, 0.6667, 0.3426], ["H", 0.6667, 0.1667, 0.3426], ["H", 0.8333, 0.5, 0.3426], ["H", 0.0, 0.8333, 0.3426], ["H", 1.0, 0.3333, 0.3426], ["Ga", 0.0064, 0.4999, 0.0009], ["Ga", 0.1654, 0.8293, 0.9993], ["Ga", 0.0007, 0.9944, 0.0003], ["Ga", 0.1633, 0.3263, 0.001], ["Ga", 0.3359, 0.6687, 0.9982], ["Ga", 0.3347, 0.1679, 0.9999], ["Ga", 0.5018, 0.4983, 0.0006], ["Ga", 0.6659, 0.8301, 0.0009], ["Ga", 0.5038, 0.0001, 0.9995], ["Ga", 0.6633, 0.3323, 0.9995], ["Ga", 0.8328, 0.6653, 0.0016], ["Ga", 0.8326, 0.1673, 0.0015], ["N", 0.1714, 0.6673, 0.0139], ["N", 0.3347, 0.9989, 0.0119], ["N", 0.1666, 0.1619, 0.0144], ["N", 0.3325, 0.4988, 0.0119], ["N", 0.501, 0.8332, 0.0138], ["N", 0.4994, 0.3326, 0.0147], ["N", 0.6661, 0.6652, 0.0149], ["N", 0.8337, 0.9986, 0.0129], ["N", 0.6654, 0.1672, 0.014], ["N", 0.8351, 0.4974, 0.0126], ["N", 0.0007, 0.8292, 0.0147], ["N", 0.0003, 0.3314, 0.0152], ["Ga", 0.1678, 0.6672, 0.0554], ["Ga", 0.3335, 0.9998, 0.0547], ["Ga", 0.1668, 0.1659, 0.0557], ["Ga", 0.3332, 0.5004, 0.0548], ["Ga", 0.4997, 0.8333, 0.0554], ["Ga", 0.4999, 0.3331, 0.0558], ["Ga", 0.6665, 0.6665, 0.0561], ["Ga", 0.8337, 0.9998, 0.0553], ["Ga", 0.6661, 0.1668, 0.0555], ["Ga", 0.8335, 0.4992, 0.0551], ["Ga", 0.0005, 0.833, 0.0558], ["Ga", 0.0002, 0.3332, 0.0561], ["N", 0.0, 0.5, 0.0693], ["N", 0.1667, 0.8333, 0.0693], ["N", 0.0, 0.0, 0.0693], ["N", 0.1667, 0.3333, 0.0693], ["N", 0.3333, 0.6667, 0.0693], ["N", 0.3333, 0.1667, 0.0693], ["N", 0.5, 0.5, 0.0693], ["N", 0.6667, 0.8333, 0.0693], ["N", 0.5, 0.0, 0.0693], ["N", 0.6667, 0.3333, 0.0693], ["N", 0.8333, 0.6667, 0.0693], ["N", 0.8333, 0.1667, 0.0693], ["Ga", 0.0, 0.5, 0.1112], ["Ga", 0.1667, 0.8333, 0.1112], ["Ga", 0.0, 0.0, 0.1112], ["Ga", 0.1667, 0.3333, 0.1112], ["Ga", 0.3333, 0.6667, 0.1112], ["Ga", 0.3333, 0.1667, 0.1112], ["Ga", 0.5, 0.5, 0.1112], ["Ga", 0.6667, 0.8333, 0.1112], ["Ga", 0.5, 0.0, 0.1112], ["Ga", 0.6667, 0.3333, 0.1112], ["Ga", 0.8333, 0.6667, 0.1112], ["Ga", 0.8333, 0.1667, 0.1112], ["N", 0.1667, 0.6667, 0.1249], ["N", 0.3333, 1.0, 0.1249], ["N", 0.1667, 0.1667, 0.1249], ["N", 0.3333, 0.5, 0.1249], ["N", 0.5, 0.8333, 0.1249], ["N", 0.5, 0.3333, 0.1249], ["N", 0.6667, 0.6667, 0.1249], ["N", 0.8333, 1.0, 0.1249], ["N", 0.6667, 0.1667, 0.1249], ["N", 0.8333, 0.5, 0.1249], ["N", 0.0, 0.8333, 0.1249], ["N", 1.0, 0.3333, 0.1249], ["Ga", 0.1667, 0.6667, 0.1668], ["Ga", 0.3333, 1.0, 0.1668], ["Ga", 0.1667, 0.1667, 0.1668], ["Ga", 0.3333, 0.5, 0.1668], ["Ga", 0.5, 0.8333, 0.1668], ["Ga", 0.5, 0.3333, 0.1668], ["Ga", 0.6667, 0.6667, 0.1668], ["Ga", 0.8333, 1.0, 0.1668], ["Ga", 0.6667, 0.1667, 0.1668], ["Ga", 0.8333, 0.5, 0.1668], ["Ga", 0.0, 0.8333, 0.1668], ["Ga", 1.0, 0.3333, 0.1668], ["N", 0.0, 0.5, 0.1805], ["N", 0.1667, 0.8333, 0.1805], ["N", 0.0, 0.0, 0.1805], ["N", 0.1667, 0.3333, 0.1805], ["N", 0.3333, 0.6667, 0.1805], ["N", 0.3333, 0.1667, 0.1805], ["N", 0.5, 0.5, 0.1805], ["N", 0.6667, 0.8333, 0.1805], ["N", 0.5, 0.0, 0.1805], ["N", 0.6667, 0.3333, 0.1805], ["N", 0.8333, 0.6667, 0.1805], ["N", 0.8333, 0.1667, 0.1805], ["Ga", 0.0, 0.5, 0.2223], ["Ga", 0.1667, 0.8333, 0.2223], ["Ga", 0.0, 0.0, 0.2223], ["Ga", 0.1667, 0.3333, 0.2223], ["Ga", 0.3333, 0.6667, 0.2223], ["Ga", 0.3333, 0.1667, 0.2223], ["Ga", 0.5, 0.5, 0.2223], ["Ga", 0.6667, 0.8333, 0.2223], ["Ga", 0.5, 0.0, 0.2223], ["Ga", 0.6667, 0.3333, 0.2223], ["Ga", 0.8333, 0.6667, 0.2223], ["Ga", 0.8333, 0.1667, 0.2223], ["N", 0.1667, 0.6667, 0.236], ["N", 0.3333, 1.0, 0.236], ["N", 0.1667, 0.1667, 0.236], ["N", 0.3333, 0.5, 0.236], ["N", 0.5, 0.8333, 0.236], ["N", 0.5, 0.3333, 0.236], ["N", 0.6667, 0.6667, 0.236], ["N", 0.8333, 1.0, 0.236], ["N", 0.6667, 0.1667, 0.236], ["N", 0.8333, 0.5, 0.236], ["N", 0.0, 0.8333, 0.236], ["N", 1.0, 0.3333, 0.236], ["H", 0.3333, 1.0, 0.2579], ["H", 0.1667, 0.1667, 0.2579], ["H", 0.3333, 0.5, 0.2579], ["H", 0.5, 0.8333, 0.2579], ["H", 0.6667, 0.6667, 0.2579], ["H", 0.6667, 0.1667, 0.2579], ["H", 0.8333, 0.5, 0.2579], ["H", 0.0, 0.8333, 0.2579], ["H", 1.0, 0.3333, 0.2579], ["O", 0.0022, 0.0384, 0.6399], ["O", 0.1381, 0.7873, 0.6382], ["O", 0.5447, 0.9791, 0.7907], ["Ta", 0.1602, 0.7923, 0.8484], ["O", 0.4466, 0.6982, 0.8506], ["Ta", 0.9996, 0.8094, 0.9345], ["O", 0.1092, 0.6614, 0.8205], ["O", 0.365, 0.8298, 0.9123], ["Sc", 0.9621, 0.446, 0.882], ["O", 0.7696, 0.5398, 0.8097], ["O", 0.3356, 0.1946, 0.9607], ["O", 0.5326, 0.2248, 0.9116], ["Ta", 0.6714, 0.6709, 0.9371], ["O", 0.1093, 0.4665, 0.9119], ["Sc", 0.4889, 0.3137, 0.6612], ["O", 0.9047, 0.8682, 0.8058], ["Sc", 0.1794, 0.6684, 0.9292], ["O", 0.7841, 0.8925, 0.6913], ["Ta", 0.4816, 0.8494, 0.8227], ["O", 0.1189, 0.1483, 0.8067], ["Ta", 0.5068, 0.0244, 0.6834], ["O", 0.5685, 0.0348, 0.7277], ["O", 0.1944, 0.9878, 0.8378], ["O", 0.3295, 0.9572, 0.6958], ["O", 0.3393, 0.5262, 0.9024], ["O", 0.1215, 0.2801, 0.9628], ["O", 0.9904, 0.869, 0.7466], ["Ta", 0.3355, 0.5034, 0.6646], ["O", 0.3662, 0.6954, 0.7974], ["O", 0.6701, 0.019, 0.9098], ["O", 0.1282, 0.4284, 0.8582], ["O", 0.6272, 0.274, 0.7647], ["O", 0.703, 0.8924, 0.6372], ["O", 0.7287, 0.1087, 0.682], ["Ta", 0.6219, 0.4262, 0.7814], ["Ta", 0.8195, 0.7758, 0.7699], ["Ta", 0.9977, 0.3272, 0.9407], ["O", 0.3116, 0.2862, 0.9129], ["O", 0.1406, 0.7981, 0.9606], ["O", 0.6478, 0.9691, 0.8445], ["Sc", 0.1757, 0.8856, 0.7258], ["O", 0.1221, 0.9626, 0.9132], ["O", 0.6605, 0.346, 0.6378], ["O", 0.7475, 0.8515, 0.7427], ["O", 0.8535, 0.2381, 0.8647], ["O", 0.9091, 0.4778, 0.6869], ["Ta", 0.8068, 0.6169, 0.8461], ["Ta", 0.0818, 0.5646, 0.7122], ["O", 0.5291, 0.5023, 0.9614], ["Sc", 0.3103, 0.2859, 0.8257], ["O", 0.8431, 0.6695, 0.6408], ["Ta", 0.039, 0.011, 0.8337], ["O", 0.4752, 0.4737, 0.6403], ["O", 0.8167, 0.4887, 0.868], ["Sc", 0.6667, 0.1892, 0.9344], ["Sc", 0.1503, 0.131, 0.9361], ["O", 0.5086, 0.6009, 0.6897], ["O", 0.171, 0.7035, 0.7387], ["Ta", 0.4814, 0.3293, 0.9332], ["O", 0.486, 0.4461, 0.7608], ["O", 0.0516, 0.4939, 0.9628], ["Ta", 0.4312, 0.5788, 0.7744], ["Ta", 0.9841, 0.6488, 0.6571], ["O", 0.6188, 0.6853, 0.7886], ["Ta", 0.8269, 0.0357, 0.661], ["O", 0.0298, 0.3725, 0.7966], ["Ta", 0.513, 0.0743, 0.7606], ["O", 0.9729, 0.4936, 0.6367], ["O", 0.0406, 0.212, 0.911], ["O", 0.1465, 0.6804, 0.8782], ["O", 0.1612, 0.193, 0.8598], ["O", 0.5763, 0.2262, 0.6855], ["O", 0.8517, 0.1941, 0.6366], ["O", 0.3287, 0.0142, 0.7556], ["O", 0.9783, 0.4051, 0.7362], ["O", 0.8315, 0.1975, 0.9626], ["Sc", 0.7819, 0.3029, 0.664], ["O", 0.4729, 0.7011, 0.7419], ["O", 0.3855, 0.4185, 0.8609], ["O", 0.2105, 0.5338, 0.6909], ["O", 0.3463, 0.6342, 0.6389], ["O", 0.8973, 0.9957, 0.8622], ["O", 0.9886, 0.1457, 0.7496], ["O", 0.9992, 0.1555, 0.686], ["O", 0.6276, 0.3167, 0.9607], ["O", 0.2455, 0.4499, 0.7527], ["O", 0.3576, 0.7057, 0.9588], ["O", 0.5385, 0.0034, 0.9598], ["O", 0.5741, 0.743, 0.9101], ["O", 0.3628, 0.8925, 0.8401], ["Ta", 0.7759, 0.0577, 0.8738], ["Ta", 0.5924, 0.7686, 0.7097], ["O", 0.6429, 0.8031, 0.9611], ["O", 0.5832, 0.5113, 0.9104], ["O", 0.1864, 0.3415, 0.6422], ["O", 0.768, 0.5964, 0.7581], ["O", 0.6692, 0.6503, 0.8586], ["Ta", 0.0605, 0.3301, 0.7604], ["Sc", 0.9471, 0.998, 0.7215], ["Sc", 0.1831, 0.52, 0.8195], ["O", 0.0127, 0.97, 0.9618], ["O", 0.4969, 0.014, 0.6428], ["O", 0.308, 0.1601, 0.6415], ["O", 0.3179, 0.3188, 0.6842], ["O", 0.8497, 0.3242, 0.9167], ["O", 0.8196, 0.6789, 0.9624], ["Ta", 0.5075, 0.8504, 0.9342], ["O", 0.5105, 0.8465, 0.689], ["O", 0.9945, 0.6517, 0.9188], ["O", 0.3199, 0.4526, 0.8065], ["O", 0.1271, 0.0236, 0.6978], ["Ta", 0.4914, 0.5998, 0.8771], ["Ta", 0.1982, 0.3464, 0.8856], ["Ta", 0.1587, 0.1542, 0.669], ["O", 0.976, 0.7832, 0.8531], ["O", 0.0598, 0.7234, 0.6946], ["O", 0.8293, 0.7788, 0.9145], ["O", 0.4988, 0.3288, 0.8108]]}, "definitions": "The barrier for holes is the channel's valence edge less the insulator's, and that for electrons is the insulator's conduction edge less the channel's. By our own rule, the glass's valence edge passes over one filled level for every 20 anions, which in oxides usually puts it 0.2 to 0.7 eV under the highest, and with nitrogen can put it further. Its conduction edge passes over up to as many empty levels that are spread over fewer than ten atoms.", "run_times": ["r²SCAN and HSE06 on the channel's crystal (4 atoms): 11 s on 16 vCPUs (Intel Xeon).", "melt, quench and vibrations of the glass with PET-MAD, 6 runs (96 atoms): 1,505 to 1,688 s each on 4 vCPUs (AMD EPYC).", "r²SCAN relaxation of the glass in the DFT code, 6 runs (96 atoms): 323 to 549 s each on 16 vCPUs (Intel Xeon).", "levels of the glass in the DFT code, once with HSE06 and twice with dielectric-dependent PBE0, 6 runs (96 atoms): 288 to 812 s each on 16 vCPUs (Intel Xeon).", "melt and quench of the insulator on the channel with PET-MAD, 10 runs (286 atoms): 1,160 to 1,697 s each on 16 vCPUs (AMD EPYC).", "r²SCAN relaxation of the stack in the DFT code, 10 runs (376 atoms): 507 to 1,589 s each on 16 vCPUs (Intel Xeon)."]}